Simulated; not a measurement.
{"formula": "LaInTe2", "space_group": "Amm2", "property": "orbital make-up of the electronic states", "method": {"name": "r²SCAN+rVV10, with Löwdin's projections of the states", "program": "our DFT code", "known_error": "In our tests on 61 crystals, our DFT code and VASP agreed within 0.05 eV on a centre and 1 point on a share nine times in ten, but another choice of orbitals often changes a share by 10 to 60% of itself, and typically moves a centre by 0.1 eV, or by 0.3 for an early metal's d and 0.7 for a metal's p."}, "notes": ["Our DFT code projects the states on free atoms' orbitals, made orthogonal by Löwdin's method, and our own script averages over energy, so counts and shares are approximate.", "A shell's centre is the mean energy of the middle 80% of its filled states, over all its element's atoms, and its marks are the means around their 10% and 90% points. Its count includes its share of the bonds, so a formally empty shell has one too.", "Energies are from the valence-band top, and states are counted down to −12 eV, or −17 for La 5d, In 5s, In 5p, Te 5s and Te 5p. A shell may have gaps between its marks, so its centre is a mean and needn't be a level. Weight in a distant band can pull a mark far out, and the centre too.", "The shares of the highest filled and the lowest empty state are means over any states that are degenerate with them. Those within 0.3 eV can differ, since a flatter band nearby can outweigh that state.", "The rest of the states lies in shells that aren't named, such as most elements' outer s, or in no orbital, as between the atoms. Most metals' empty p shells aren't projected on, so their neighbours' counts and shares take in part of that weight.", "The d shell of La is wide enough to take in part of the neighbours' states, so its weight in the filled states can be too high.", "The f shell of La is empty in the free atom, so its count is mixed in from other states, and its weight in the filled states depends much on the projection.", "r²SCAN puts the empty f levels of La too low, so their share of the lowest empty states can be too high.", "These states are calculated without spin–orbit coupling, which would split In 5p and Te 5p."], "caution": "The crystal's structure or ground state is in some doubt; see the notes after the results.", "values": {"filled_shells": {"La 5d": {"electrons_per_atom": 2.0, "centre_eV": null, "lower_mark_eV": null, "upper_mark_eV": -1.4}, "La 4f": {"electrons_per_atom": 0.2, "centre_eV": -1.99, "lower_mark_eV": -4.4, "upper_mark_eV": -0.7}, "In 5s": {"electrons_per_atom": 1.4, "centre_eV": -4.93, "lower_mark_eV": -8.0, "upper_mark_eV": -1.1}, "In 5p": {"electrons_per_atom": 1.6, "centre_eV": null, "lower_mark_eV": null, "upper_mark_eV": -1.3}, "Te 5s": {"electrons_per_atom": 1.7, "centre_eV": -11.51, "lower_mark_eV": -12.1, "upper_mark_eV": -9.7}, "Te 5p": {"electrons_per_atom": 4.4, "centre_eV": -3.05, "lower_mark_eV": -5.1, "upper_mark_eV": -1.6}}, "shares_within_0.3_eV_of_the_valence_band_top_percent": {"Te 5p": 44, "In 5p": 18, "La 5d": 14, "In 5s": 14, "La 4f": 6, "Te 5s": 1, "the rest": 3}, "shares_within_0.3_eV_of_the_conduction_band_bottom_percent": {"La 5d": 44, "In 5p": 23, "La 4f": 13, "Te 5p": 7, "In 5s": 6, "Te 5s": 3, "the rest": 5}, "shares_of_the_highest_filled_state_percent": {"Te 5p": 46, "In 5p": 20, "La 5d": 12, "In 5s": 12, "La 4f": 6, "Te 5s": 1, "the rest": 3}, "shares_of_the_lowest_empty_state_percent": {"In 5p": 46, "La 5d": 46, "La 4f": 6, "the rest": 2}}, "structure": {"cell": {"a": 4.653, "b": 4.427, "c": 12.048}, "sites": [["La", "2a", 0, 0, 0], ["In", "2b", 0.5, 0, 0.1981], ["Te", "2a", 0, 0, 0.7104], ["Te", "2b", 0.5, 0, 0.4344]], "relaxed_in": "r²SCAN+rVV10", "starting_structure": "a calculated one from the Alexandria database"}, "ground_state": {"method": "r²SCAN+rVV10", "program": "our DFT code", "energy_above_hull_meV_per_atom": 0, "magnetic_order": "none"}, "notes_on_the_results": {"notes": ["Part of La 5d lies far down, among the s bands, which pull its lower mark down to −8.9 eV, and can pull its centre too, which comes out at −3.25 eV, so neither is given as a value.", "Part of In 5p lies far down, among the s bands, which pull its lower mark down to −11.6 eV, and can pull its centre too, which comes out at −4.38 eV, so neither is given as a value.", "The remaining notes are on the crystal's structure and ground state.", "In r²SCAN+rVV10, a gap as narrow as this crystal's is often half the real one, or less."]}, "run_times": {"this_property": ["Our DFT code, r²SCAN+rVV10 single point with density of states (4 atoms, 7×7×7 k-mesh, 2,028-point k-mesh for the density of states): 21 s on 16 vCPUs (AMD EPYC)."]}}